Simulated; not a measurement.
{"property": "core-level binding energies and their shifts (XPS)", "surface": "α-cristobalite SiO₂(101) with 4.9 single silanols per nm²", "species": "What this step leaves on the surface.", "step": "Ligand swap with a co-reactant, on α-cristobalite SiO₂(101) with 4.9 single silanols per nm²: first WF₆ binds at O–H and loses F as HF; and in this step BEt₃ swaps Et for the grafted group's F", "equation": "O–WF₅* + BEt₃ → O–WEtF₄* + BEt₂F", "notation": "A star marks what is bound to the surface. The atoms before a grafted atom count the surface's hydrogens that its ligands have taken, and it may be bonded to more. Et is ethyl.", "molecules": ["WF₆, tungsten hexafluoride", "BEt₃, triethylborane"], "structure_from": "r²SCAN+rVV10 in our DFT code relaxed it, after a search with a learned potential. In that functional the step's energy is -0.03 eV, where a negative one is downhill. That doesn't show that the step occurs, and the product may have lower forms.", "series": ["Core levels after a step on α-cristobalite SiO₂(101) with 4.9 single silanols per nm²: first MF₆ binds at O–H and loses F as HF; and in this step BEt₃ swaps Et for the grafted group's F, changing the central atom M", "Core levels after a step on α-cristobalite SiO₂(101) with 4.9 single silanols per nm²: first WF₆ binds at O–H and loses F as HF; and in this step a molecule swaps Et for the grafted group's F, changing the molecule"], "slab": "The slab was cut from the bulk crystal, with two sheets of tetrahedra. Its lowest layers are held at the bulk's places, and their cut bonds are capped with H. Its top was annealed with the learned potential PET-MAD-S 1.6, and r²SCAN+rVV10 then chose among several forms. Here its cell has 64 O, 32 Si, 20 H, W, 4 F and 2 C in all, on 1.63 nm², which makes 0.61 of the added species per nm².", "definition": "A binding energy is the energy that takes one electron out of that atom's core shell, with the other electrons relaxed and the nuclei held, as in the main line of an X-ray photoelectron spectrum (XPS). It counts from the clean face's vacuum level, with the substrate's own lines held where they are on the clean face, as spectra are aligned in practice. A measured spectrum counts from the sample's Fermi level, and so lies several eV lower, so it's the distances between the lines here, the substrate's included, that compare with one. A shift is this line less the other, so that a positive one is a higher binding energy. Its initial-state part is the change in the depth of the shell's Kohn–Sham level without a hole, and its final-state part is the rest, which is negative where the hole is better screened. Satellites, multiplets and vibrations are left out.", "method": "Plane-wave PAW DFT in VASP 6.6.1, in r²SCAN, HSE06 and PBEsol, all on that one structure, with a cutoff of 450 eV, real-space projectors, Gaussian smearing of 0.05 eV, the Γ point, and the Coulomb kernel cut off across the vacuum. The PAW files are O, Si_GW, H, W_sv_GW, F and C. Each energy is the difference of two self-consistent total energies, with and without the hole (ΔSCF). The hole is spherical and has no spin, and the rest of the core is frozen. The runs have no spin. The electron leaves the slab. Our own classical correction turns the thin slab, with a hole in every cell, into a thick solid with one hole. It treats the hole as a charge in a layered dielectric (after Komsa and Pasquarello, Phys. Rev. Lett. 110, 095505, 2013), whose permittivity is the slab's own answer to a field in r²SCAN. With a hole the bands' fillings are held, with few or no empty bands, so VASP's warnings of too few bands and of their order are expected. The energy is minimised until a step gains under 3 meV, or for at most 16 steps (twice, if those still gain over 30), in PBEsol from the ground state's orbitals, and then in each other functional from the last one's. That aims at the state which grows out of the ground state, though where the hole pulls an empty level down, electrons can drift into it. Charges are Bader's, from critic2, and count the hole's own. They're only a rough guide to a shift, since a hole makes its atom's basin swell, and the border between two atoms of one element moves easily. So a species' gain of Bader electrons overstates what the hole draws from the slab, most of all where its atom is bonded to the surface. A bond here is a distance within about 0.4 Å of the sum of two covalent radii.", "scale": "The calculation gives only differences, so each functional is made to match one measured line of each element, which no shift depends on: W 4f7/2 at 31.4 eV from the Fermi level in tungsten (as given by the X-Ray Data Booklet), with HSE06 made to match r²SCAN on a smaller cell of it; F 1s at 694.31 eV in HF gas (as given by Beach, 1985); C 1s at 290.84 eV in CH4 gas (as given by Wang and Chong, 2025); O 1s at 539.9 eV in H2O gas (as given by Ozaki et al., 2016); Si 2p3/2 at 107.1 eV in SiH4 gas (our estimate from the 107.3 eV that Ozaki et al., 2016 give for Si 2p, which we take for the doublet's centre).", "known_errors": "Our lab check was on OH, water and small molecules on oxides, half of them on TiO₂. r²SCAN missed 14 measured shifts between two lines of one element in one sample by 0.30 eV on average, or 11% of their mean size (HSE06 by 0.31 eV and PBEsol by 0.29 eV), and by 1.1 at most, and had the right sign in 14 of the 14 of 0.2 eV or more. It missed 4 distances between lines of unlike elements by 0.34 eV on average, or 0.16% (HSE06 by 0.26 eV and PBEsol by 0.53 eV), and by 0.5 at most. That met our own marks. It had no case like this one, with such a species on this sort of substrate, so these values' errors may be larger. A transition metal's own line in a compound is less sure: r²SCAN missed 6 measured shifts of Ti, Cr, Fe and Co between gases by 0.45 eV on average, or 18% (HSE06 by 0.30 eV). The scale of W is set in a metallic crystal, and carries over to other materials less well. On such scales r²SCAN's binding energies of gases were off from measurements by -0.1 to +0.1 eV for Sn, -1.2 to -0.3 eV for Ti, -1.1 to -0.3 eV for Cr, +0.3 to +0.4 eV for Fe and +0.2 to +0.9 eV for Co (at most 0.3%), and no other element was tested. A distance between such a line and another element's has that error too, and shifts between like compounds should be surer. On the molecules by which we chose the PAW files, r²SCAN's shifts differed on average from those of all-electron PySCF, whose whole core relaxes, by 0.07 eV for W (1%; 4 molecules; 0.03 eV in the final-state part alone), 0.03 eV for F (3%; 8 molecules; 0.01 eV in the final-state part alone), 0.05 eV for C (1%; 10 molecules; 0.03 eV in the final-state part alone), 0.03 eV for O (2%; 8 molecules; 0.05 eV in the final-state part alone) and 0.18 eV for Si (7%; 6 molecules; 0.11 eV in the final-state part alone). In tests on a few insulators and semiconductors, a line moved by 0.03 eV on average and 0.16 at most with the holes twice as far apart, at the same coverage (21 holes, in PBEsol); by 0.03 eV on average and 0.10 at most with a thicker slab (9 holes, in PBEsol); by 0.01 eV on average and 0.08 at most with a finer k-mesh (15 holes, in PBEsol); by 0.03 eV on average and 0.13 at most with a cutoff of 600 eV and exact projectors (9 holes, in r²SCAN). Between our thin slabs of one compound, the distance of the substrate's own lines from each other varies by up to about 0.4 eV (0.7 in SrTiO₃). No shift of a surface species from a free molecule was checked against measurements, and such a one also has the error of the face's vacuum level. The lines are for this coverage, and include the field of the species in the other cells. In three PBEsol tests outside metals, a quarter of the coverage moved a line by 0.14 to 0.37 eV, or 14 to 27% of the species' change to the vacuum level. A line also depends on its structure: bonds 0.02 Å shorter moved one molecule's Hf 4f by 0.22 eV.", "substrate": {"about": "Its own lines are of a hole on one atom near the clean slab's middle, which is only 4 Å under its outermost atoms, moved by their initial-state shifts to the mean of that element's atoms there.", "binding_energy_eV": {"Si 2p3/2": {"r²SCAN": 108.64, "HSE06": 108.69, "PBEsol": 108.4}, "O 1s": {"r²SCAN": 537.97, "HSE06": 537.95, "PBEsol": 537.94}}, "electronic_permittivity_in_the_slab's_middle_in_r²SCAN": 2.2, "change_of_the_vacuum_level_from_the_clean_face's_in_r²SCAN_eV": 0.08}, "lines": [{"line": "W 4f7/2", "atom": "W1", "which_is": "W in C2H5F4W, bonded to 4 F and C, and to O of the surface", "atoms_like_it_with_itself": 1, "bond_lengths_ang": {"F": [1.84, 1.85, 1.9, 1.91], "C": [2.12], "surface O": [1.83]}, "height_over_the_clean_face's_outermost_heavy_atom_ang": 1.9, "doubt": "Its energy was slow to settle, probably as electrons drifted into a level that the hole pulls down. So every functional's value may include some or all of that transfer, and a measured line may be split, or lie higher. The functionals differ by over 1 eV, which is far more than usual.", "binding_energy_eV": {"r²SCAN": 42.83, "HSE06": 43.31, "PBEsol": 42.29}, "shifts": [{"from": "free WF6's W bonded to 6 F", "eV": {"r²SCAN": -3.04, "HSE06": -3.13, "PBEsol": -2.89}, "initial-state_part_in_r²SCAN_eV": -1.46, "final-state_part_in_r²SCAN_eV": -1.58}], "in_r²SCAN": {"bader_charge_without_and_with_the_hole_e": [3.1, 2.87], "species'_gain_of_bader_electrons_with_the_hole": 0.36, "correction_for_the_hole's_images_already_included_eV": 2.19}}, {"line": "F 1s", "atom": "F2", "which_is": "F in C2H5F4W, bonded to W", "atoms_like_it_with_itself": 3, "bond_lengths_ang": {"W": [1.9]}, "hydrogen_bonds": ["accepted from O, 1.84 Å from the H"], "height_over_the_clean_face's_outermost_heavy_atom_ang": 1.7, "binding_energy_eV": {"r²SCAN": 691.33, "HSE06": 691.32, "PBEsol": 691.3}, "shifts": [{"from": "free WF6's F bonded to W", "eV": {"r²SCAN": -2.07, "HSE06": -2.13, "PBEsol": -2.04}, "initial-state_part_in_r²SCAN_eV": -1.02, "final-state_part_in_r²SCAN_eV": -1.05}], "in_r²SCAN": {"bader_charge_without_and_with_the_hole_e": [-0.63, 0.03], "species'_gain_of_bader_electrons_with_the_hole": 0.15, "range_of_the_like_atoms'_initial-state_shifts_from_this_one_eV": [-0.39, 0.06], "correction_for_the_hole's_images_already_included_eV": 2.22}}, {"line": "F 1s", "atom": "F3", "which_is": "F in C2H5F4W, bonded to W", "atoms_like_it_with_itself": 1, "bond_lengths_ang": {"W": [1.84]}, "height_over_the_clean_face's_outermost_heavy_atom_ang": 2.4, "doubt": "Its energy was slow to settle, probably as electrons drifted into a level that the hole pulls down. So every functional's value may include some or all of that transfer, and a measured line may be split, or lie higher. ", "binding_energy_eV": {"r²SCAN": 691.96, "HSE06": 692.01, "PBEsol": 691.9}, "shifts": [{"from": "free WF6's F bonded to W", "eV": {"r²SCAN": -1.43, "HSE06": -1.44, "PBEsol": -1.44}, "initial-state_part_in_r²SCAN_eV": -0.47, "final-state_part_in_r²SCAN_eV": -0.96}], "in_r²SCAN": {"bader_charge_without_and_with_the_hole_e": [-0.59, 0.06], "species'_gain_of_bader_electrons_with_the_hole": 0.15, "correction_for_the_hole's_images_already_included_eV": 2.26}}, {"line": "C 1s", "atom": "C4", "which_is": "C in C2H5F4W, bonded to 2 H, C and W", "atoms_like_it_with_itself": 1, "bond_lengths_ang": {"H": [1.09, 1.1], "C": [1.51], "W": [2.12]}, "height_over_the_clean_face's_outermost_heavy_atom_ang": 2.0, "binding_energy_eV": {"r²SCAN": 290.0, "HSE06": 290.14, "PBEsol": 289.99}, "shifts": [{"from": "free BEt3's C bonded to 2 H, C and B", "eV": {"r²SCAN": 0.23, "HSE06": 0.34, "PBEsol": 0.14}, "initial-state_part_in_r²SCAN_eV": 1.42, "final-state_part_in_r²SCAN_eV": -1.19}], "in_r²SCAN": {"bader_charge_without_and_with_the_hole_e": [-0.35, -1.2], "species'_gain_of_bader_electrons_with_the_hole": 0.14, "correction_for_the_hole's_images_already_included_eV": 2.25}}, {"line": "C 1s", "atom": "C5", "which_is": "C in C2H5F4W, bonded to 3 H and C", "atoms_like_it_with_itself": 1, "bond_lengths_ang": {"H": [1.09, 1.09, 1.09], "C": [1.51]}, "height_over_the_clean_face's_outermost_heavy_atom_ang": 1.3, "binding_energy_eV": {"r²SCAN": 290.22, "HSE06": 290.26, "PBEsol": 290.15}, "shifts": [{"from": "free BEt3's C bonded to 3 H and C", "eV": {"r²SCAN": -0.1, "HSE06": -0.07, "PBEsol": -0.2}, "initial-state_part_in_r²SCAN_eV": 0.73, "final-state_part_in_r²SCAN_eV": -0.83}], "in_r²SCAN": {"bader_charge_without_and_with_the_hole_e": [-0.03, -1.11], "species'_gain_of_bader_electrons_with_the_hole": 0.08, "correction_for_the_hole's_images_already_included_eV": 2.2}}, {"line": "O 1s", "atom": "O6", "which_is": "surface O bonded to Si, and to W of the species", "atoms_like_it_with_itself": 1, "bond_lengths_ang": {"Si": [1.65], "species W": [1.83]}, "height_over_the_clean_face's_outermost_heavy_atom_ang": 0.1, "binding_energy_eV": {"r²SCAN": 538.41, "HSE06": 538.46, "PBEsol": 538.4}, "shifts": [{"from": "the substrate's own line", "eV": {"r²SCAN": 0.43, "HSE06": 0.51, "PBEsol": 0.46}, "initial-state_part_in_r²SCAN_eV": 1.24, "final-state_part_in_r²SCAN_eV": -0.81}], "in_r²SCAN": {"bader_charge_without_and_with_the_hole_e": [-1.28, -0.78], "correction_for_the_hole's_images_already_included_eV": 2.15}}], "agreement_of_the_functionals": {"shifts_whose_sign_they_agree_on": 5, "shifts_whose_sign_they_disagree_on": 0, "other_shifts_within_0.1_eV_of_zero_in_one_or_more": 1, "their_mean_span": "0.12 eV, or 10% of the shifts' mean size"}, "clean_face's_top_atoms'_binding_energies_in_r²SCAN_eV": ["O bonded to H and Si, 0.3 Å deep: 538.52", "O bonded to 2 Si, 1.3 Å deep: 538.13", "O bonded to 2 Si, 1.9 Å deep: 538.04", "O bonded to 2 Si, 2.9 Å deep: 537.98"], "structure": {"about": "In Å, with z along the outward normal. The atoms with lines are numbered, and the rest of the species and the slab's nearest atoms follow.", "cell_ang": [[12.857, 0.0, 0.0], [-2.052, 12.692, 0.0], [0.0, 0.0, 22.0]], "atoms": ["W1 0.00 0.00 0.00", "F2 -1.43 -1.24 -0.14", "F3 1.44 -1.03 0.50", "C4 0.95 1.89 0.18", "C5 0.45 3.11 -0.57", "O6 0.53 -0.10 -1.75", "F -0.38 0.12 1.81", "F -1.47 1.13 -0.44", "H 1.15 3.94 -0.48", "H 0.32 2.91 -1.64", "H -0.51 3.43 -0.18", "H 1.95 1.59 -0.18", "H 1.02 2.09 1.25", "Si 0.74 0.47 -3.28", "H -2.71 -0.94 -1.44", "H -2.77 2.26 -1.38", "O 2.02 1.44 -3.19", "O -0.60 1.28 -3.63", "O 0.92 -0.75 -4.31", "O -3.14 -0.54 -2.21", "O 2.54 5.80 -2.18", "O -3.36 2.92 -1.77", "O 0.78 4.73 -3.89", "O -1.73 4.54 -3.16", "H 3.45 5.78 -1.85", "H 1.64 -3.68 -1.76", "Si 2.32 5.13 -3.64"]}, "run_times": ["the ground state of a slab in VASP, in PBEsol and then r²SCAN and then HSE06, with its answer to a field (123 atoms): 2,046 s on 16 vCPUs (AMD EPYC).", "a core hole of a slab in VASP, in PBEsol and then r²SCAN and then HSE06, 6 runs (123 atoms): 927 to 1,433 s each on 16 vCPUs (AMD EPYC, Intel Xeon)."]}